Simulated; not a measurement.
{"formula": "Cu2ZnGeSe4", "space_group": "I-4", "property": "band gap under pressure", "method": {"name": "r²SCAN, from cells of slightly less and more volume with the shape and atoms relaxed, at 0 K", "program": "dft", "known_error": "In our tests of r²SCAN on nine mostly stiff crystals without moments, the gap's dE/d ln V was on average 1.0 eV from the measured one and its dE/dP 7 meV per GPa, though a soft crystal's error per GPa can be many times that."}, "notes": ["The remaining notes are on the crystal's structure and ground state.", "r²SCAN puts Cu's and Ag's filled d levels too high, so such a compound's gap is typically 0.6 to 1.1 eV too narrow, and can close."], "values": {"gap_slope_with_pressure_meV_per_GPa": 50.9, "gap_slope_with_log_volume_eV": -3.46, "least_direct_gap_slope_with_log_volume_eV": -3.46, "hydrostatic_bulk_modulus_GPa": 67.9}, "structure": {"cell": {"a": 5.599, "c": 11.109}, "sites": [["Cu", "2a", 0, 0, 0], ["Cu", "2c", 0, 0.5, 0.25], ["Zn", "2b", 0, 0, 0.5], ["Ge", "2d", 0, 0.5, 0.75], ["Se", "8g", 0.2462, 0.2452, 0.1256]], "relaxed_in": "r²SCAN", "starting_structure": "a calculated one from the Open Quantum Materials Database"}, "ground_state": {"method": "r²SCAN", "program": "dft", "energy_above_hull_meV_per_atom": 3, "band_gap_eV": 0.31, "magnetic_order": "none"}, "notes_on_the_results": {"notes": ["With 1% less and more volume (steps of 0.01 in ln V), and the shape and atoms relaxed, the pressure changes by +0.70 and −0.66 GPa, which is a bulk modulus of 67.9 GPa. Each 1% of volume changes a by 0.34% and c by 0.32%.", "The r²SCAN gap changes by +35 meV when squeezed and by −34 meV when stretched, so dE/d ln V is −3.46 eV and dE/dP is 50.9 meV per GPa.", "The gap stays direct, so the least direct gap has nearly the same slope."]}, "run_times": {"this_property": ["r²SCAN relaxation in a fixed cell, 5 runs (8 atoms, 245 k-points): from 10 s (1 step) to 14 s (2 steps) on 16 vCPUs (AMD EPYC), summing to 61 s.", "r²SCAN single point with band energies, 3 runs (8 atoms, 128 k-points): from 17 s (bands at 24 k-points) to 19 s (bands at 44 k-points) on 4 vCPUs (AMD EPYC), summing to 54 s.", "Together these used 20 vCPU-minutes."]}}